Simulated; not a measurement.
{"film": "amorphous InGaZnO₄ of low density (4.75 g/cm³)", "defect": "one added H", "method": "Plane-wave PAW DFT in VASP 6.6.1, with the potentials In_d, Ga_d_GW, Zn, O and H, at 450 eV, in a periodic amorphous cell of about 72 metal atoms, made self-consistent at the one k-point (¼, ¼, ¼). Each run begins with a rough one in PBEsol, which in a charged cell gives a BRMIX warning, as it starts from neutral atoms. Every run is a single point at a structure that r²SCAN relaxed in our DFT code, in a cell that a learned potential had quenched. A defect's structure is a minimum from a search about one site. It needn't be the lowest there, nor its charge the stable one. The cell has one defect for about 100 O, and a uniform background cancels any charge. Its O are matched to the perfect film's by the least movement, which also names any vacant site, and a distance from the defect is from the nearest of that site and its H. r²SCAN and LAK are meta-GGAs, and HSE06 is a screened hybrid. A shift is a core electron's binding energy, as XPS sees it, less its element's mean in the perfect cell. An initial-state shift has no hole, and is that of the depth of r²SCAN's 1s level, for the metals too. A shift with the hole comes from the cost in total energy of taking an electron from one atom's O 1s, In 3d, Ga 2p or Zn 2p shell and out of the cell, while the valence electrons relax, without spin, and the atoms and the other core electrons are held. That cost less the 1s level's depth is set against its mean over eight O, or two atoms of that metal, drawn at random from the perfect cell, and the difference is added to the initial-state shift. A defect's cell is aligned with the perfect one on the levels of the half of the atoms that lie furthest from the defect. The atoms described are any hydroxyl's O, the nearest metal to any H on metal and, where electrons are trapped, the nearby metal or pair of metals whose spheres gain most s electrons in r²SCAN. Beside an H, those must also match the metals that hold the electrons in our DFT code. If that leaves no O or no metal, the most changed one is added, which is that within 4 Å whose 1s level the defect moves most, up or down. In, Ga and Zn count as bonded to O within 2.65, 2.35 and 2.5 Å, and to H within 2.45, 2.2 and 2.25, and H to O within 1.3.", "film's_making": "The film is modelled by 8 cubic, periodic and stoichiometric cells of 168 atoms, with no surface and no hydrogen of their own. A learned potential cooled each from a melt, at 10 K/ps from 1,900 to 700 K, in a swollen box that it then released, which left it less dense, with wider voids. r²SCAN relaxed the cells to zero pressure, though a cube keeps a shear stress of about 1 GPa, and aged them: it put a vacancy (neutral, and +2) or a proton at each O, or a hydride beside each metal atom, relaxed, undid that and relaxed again, and kept any form that was over 0.04 eV lower with no O–O or metal–metal bond. A wider search can still find lower ones. A sputtered or ALD film isn't made so, and its structure may differ.", "known_errors": "An initial-state shift can have the wrong sign beside a defect: in our first 450 or so defects, r²SCAN's hole added 0.4 to 1.0 eV at a hydroxyl, and took 0.3 to 1.0 eV from a metal with trapped electrons, 0.2 ± 0.1 from a hydride's metal and 0.1 ± 0.2 from an O beside a vacancy. Beside a charged defect that was alone, with no free carriers, the shifts would be roughly 0.2 eV higher for each positive charge and lower for each negative one, which can be 100% of them, and that isn't added. The few drawn atoms leave the zero of the shifts with a hole unsure by about 0.04 eV, or 8% of a shift of 0.5 eV. In five defects' cells, a cutoff of 600 eV or four k-points moved r²SCAN's shifts by at most 0.01 eV, or 2% of their mean size. Between gases, such shifts were within about 5% of those of PySCF with all electrons, though each metal had only two or three gases. No larger cell was tried, and no second code has repeated a film.", "lab_check": "Against hydroxyls' measured O 1s shifts in eight crystalline hydroxides and oxyhydroxides, r²SCAN's were 14% (0.16 eV) off on average, mostly too small, which passes our bar of 25%. LAK's and HSE06's were 12% off. In amorphous InGaZnO₄, ZnGa₂O₄ and ZnAl₂O₄, seven separations of O 1s from a metal's line, less the same in that metal's own oxide, were 92% (0.23 eV) off in r²SCAN, which misses that bar, though the sources themselves scatter by 0.1 to 0.3 eV. The shifts of metal–metal bonds in GaSe and InSe had the right sign and were 33% too small, but are too few for a test. No shift at a vacancy or a hydride was checked.", "series": "XPS shifts: added H atoms in amorphous InGaZnO₄ of low density (4.75 g/cm³)", "cell": {"name": "cell 8, site 114", "atoms_with_no_defect": "In24 Ga24 Zn24 O96", "side_Å": 13.98, "film's_density_g/cm³": 4.75}, "charge": "−1", "hydrogen_is": "a hydroxyl", "atoms_within_4_Å_of_the_defect_or_described_below,_by_their_numbers_in_this_cell,_xyz_in_Å": "H 168: 0.00 0.00 0.00; O 109: -0.96 -0.32 0.09; O 165: 1.41 0.35 -0.53; Ga 27: -1.55 -0.38 -1.66; Zn 58: -1.10 -1.49 1.63; O 163: -0.53 1.01 -2.41; Ga 44: 1.24 0.55 -2.33; Ga 35: 2.77 -0.23 0.49; Zn 65: -0.74 2.69 -1.16; O 139: 0.02 2.98 0.52; O 111: 2.46 -1.74 1.54; O 114: -1.36 -2.10 -2.40; O 135: -0.37 -3.19 1.32; O 164: 1.54 -1.22 -2.96; O 90: -0.47 -1.09 3.41; Zn 63: 1.52 -3.30 1.00; O 93: -3.34 -0.17 -1.74; O 81: 3.27 1.13 1.66; In 4: -1.10 2.89 2.34; O 157: 0.77 2.00 3.34", "about_this_form": ["In r²SCAN this form's highest filled level lies over the conduction edge or within 0.3 eV of it, so in a larger cell the band may take its electrons.", "Its H is bonded as at charge +1, and metals nearby trap the two further electrons. Except in Ga-rich films with no In, such forms nearly always lie over their site's form at +1 in HSE06, even with the Fermi level at the conduction edge.", "The film doesn't go back once this defect is undone, so its changes include a lasting rearrangement."], "atoms": [{"line": "O 1s of atom 109", "is": "a hydroxyl's O", "neighbours_(and_how_many_O_each_metal_has)": "Ga at 1.85 Å (4 O), Zn at 1.93 Å (4 O); H at 1.014 Å", "from_the_defect_Å": 1.01, "in_the_perfect_film": "Ga at 1.81 Å (4 O), Zn at 1.91 Å (4 O), In at 2.07 Å (5 O)", "moved_from_there_Å": 0.28, "initial-state_shift_in_r²SCAN_eV": 0.24, "of_which_the_change_from_the_perfect_film_eV": 0.54, "shift_with_the_hole_eV": {"r²SCAN": 0.99, "LAK": 1.1, "HSE06": 1.0}}, {"line": "In 3d of atom 4", "is": "a metal with a share of the trapped electrons", "neighbours": "O at 2.14, 2.30 and 2.44 Å; nearest metal Zn at 3.24 Å", "from_the_defect_Å": 3.88, "in_the_perfect_film": "O at 2.03, 2.07, 2.14, 2.18 and 2.26 Å; nearest metal Zn at 2.99 Å", "moved_from_there_Å": 2.59, "s_electrons_gained_in_r²SCAN": 0.34, "initial-state_shift_in_r²SCAN_eV": -0.44, "of_which_the_change_from_the_perfect_film_eV": -0.36, "shift_with_the_hole_eV": {"r²SCAN": -1.2, "LAK": -1.08, "HSE06": -1.37}}], "other_atoms_within_4_Å": {"columns": "the atom (and its neighbours), its distance from the defect in Å, its initial-state shift in r²SCAN, and the change in that from the perfect film, in eV", "rows": ["O 165 (Ga2, was InGa2) 1.55 -0.54 -0.69", "Ga 27 (4 O) 2.30 0.22 0.29", "Zn 58 (4 O) 2.47 -0.97 -0.34", "O 163 (Ga2Zn) 2.67 0.47 0.05", "Ga 44 (4 O) 2.70 0.20 -0.17", "Ga 35 (4 O) 2.82 -0.21 -0.21", "Zn 65 (4 O) 3.02 -0.53 0.20", "O 139 (InZn2) 3.03 -0.74 -0.14", "O 111 (InGaZn) 3.39 0.32 -0.20", "O 114 (InGa2) 3.47 0.75 0.09", "O 135 (GaZn2) 3.47 -0.64 -0.29", "O 164 (In2Ga) 3.55 0.34 -0.10", "O 90 (GaZn2, was InGaZn2) 3.61 -0.76 -0.54", "Zn 63 (4 O) 3.77 0.08 -0.27", "O 93 (InGaZn) 3.77 -0.06 0.18", "O 81 (Ga2Zn) 3.83 0.27 0.13", "O 157 (InGaZn) 3.97 -0.29 -0.48"]}, "initial-state_shifts_in_r²SCAN_of_the_cell's_95_O_other_than_a_hydroxyl's": {"mean_change_from_the_perfect_film_of_the_11_within_4_Å_eV": -0.18, "greatest_eV": {"here": 0.75, "at_the_same_sites_in_the_perfect_film": 0.72}, "number_over_+0.8_eV": {"here": 0, "at_the_same_sites_in_the_perfect_film": 0}}, "rough_addition_to_the_shifts_beside_the_defect_if_it_were_alone,_with_no_background_or_free_carriers,_as_a_point_charge_in_the_film's_calculated_static_permittivity_eV": -0.3, "mean_seconds_for_one_hole_on_16_vCPUs,_with_the_last_two_starting_from_r²SCAN's_orbitals": {"the start in PBEsol": 422, "r²SCAN": 642, "LAK": 824, "HSE06": 2900}, "run_times": ["r²SCAN ground state, with core levels and field gradients, in VASP, 2 runs (168 to 169 atoms): 868 to 944 s each on 16 vCPUs (AMD EPYC).", "single points with a core hole in r²SCAN, then LAK, then HSE06, in VASP, 2 runs (169 atoms): 3,757 to 5,822 s each on 16 vCPUs (AMD EPYC, Intel Xeon).", "LAK ground state, with core levels and field gradients, in VASP (169 atoms): 1,442 s on 16 vCPUs (AMD EPYC).", "HSE06 ground state, with core levels and field gradients, in VASP (169 atoms): 3,518 s on 16 vCPUs (AMD EPYC)."]}